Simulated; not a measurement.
{"formula": "Mg7Ga2Al2", "space_group": "P-1", "property": "electric field gradients and quadrupole couplings", "method": {"name": "r²SCAN", "program": "dft", "known_error": "In our tests on 74 crystals, 83 quadrupole couplings of various elements lay typically 10% from the measured ones, and within 25% four times in five, though small ones can be far off."}, "notes": ["The gradients are for atoms at rest. Vzz is the tensor's principal value of largest size. A coupling is the size of eQVzz/h, for the isotope's tabulated quadrupole moment Q (Stone, IAEA, INDC(NDS)-0833, 2021). A site's number counts its element's sites in the structure's order."], "caution": "Some of these results are doubtful; see the notes after them.", "structure": {"cell": {"a": 5.685, "b": 6.253, "c": 7.074, "alpha": 92.61, "beta": 101.85, "gamma": 110.78}, "sites": [["Mg", "1a", 0, 0, 0], ["Mg", "2i", 0.1225, 0.6503, 0.3599], ["Mg", "2i", 0.421, 0.979, 0.7486], ["Mg", "2i", 0.4724, 0.5057, 0.7502], ["Ga", "2i", 0.2106, 0.6541, 0.9819], ["Al", "2i", 0.1644, 0.1546, 0.4181]], "relaxed_in": "r²SCAN", "starting_structure": "a calculated one from the Alexandria database"}, "values": {"sites": {"Mg1": {"Vzz_1e21_V_per_m2": 2.33, "asymmetry": 0.27, "isotope": "25Mg", "quadrupole_coupling_size_MHz": 11.2, "highest_NQR_line_MHz": 3.32}, "Mg2": {"Vzz_1e21_V_per_m2": -0.75, "asymmetry": 0.72, "isotope": "25Mg", "quadrupole_coupling_size_MHz": 3.62, "highest_NQR_line_MHz": 1.0}, "Mg3": {"Vzz_1e21_V_per_m2": 0.71, "asymmetry": 0.39, "isotope": "25Mg", "quadrupole_coupling_size_MHz": 3.4, "highest_NQR_line_MHz": 0.993}, "Mg4": {"Vzz_1e21_V_per_m2": -0.81, "asymmetry": 0.46, "isotope": "25Mg", "quadrupole_coupling_size_MHz": 3.92, "highest_NQR_line_MHz": 1.13}, "Ga": {"Vzz_1e21_V_per_m2": 2.88, "asymmetry": 0.12, "isotope": "69Ga", "quadrupole_coupling_size_MHz": 11.9, "highest_NQR_line_MHz": 5.96}, "Al": {"Vzz_1e21_V_per_m2": 1.41, "asymmetry": 0.46, "Vzz_axis": "at 89° to its shortest bond (to Al)", "isotope": "27Al", "quadrupole_coupling_size_MHz": 5.0, "highest_NQR_line_MHz": 1.44}}}, "ground_state": {"method": "r²SCAN", "program": "dft", "energy_above_hull_meV_per_atom": 84, "magnetic_order": "none"}, "notes_on_the_results": {"notes": ["By Löwdin's projections, Al's p orbital along the axis of Vzz holds 1.06 electrons, and the two across it 1.11 each on average. These counts move charge from anions to cations, so they compare only between sites with like neighbours, and to about 0.03 electron. In our tests an imbalance of under 0.2 electron followed the gradient poorly.", "At Mg1, Mg2, Mg3, Mg4 and Ga, a coarser mesh of k-points may change the gradient by up to a quarter, or by 0.04 × 10²¹ V/m² where it is small."]}, "run_times": {"this_property": ["r²SCAN single point with electric field gradients, 2 runs (11 atoms): 18 s (420 k-points) and 46 s (880 k-points) on 16 vCPUs (Intel Xeon).", "r²SCAN single point (11 atoms, 420 k-points): 19 s on 16 vCPUs (Intel Xeon).", "Together these used 22 vCPU-minutes."]}}